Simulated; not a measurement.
{"formula": "Tl3CuNb2Se12", "space_group": "P2_1/c", "property": "relaxed structure and ground state", "method": {"name": "PBE", "program": "VASP 6.6.1", "in_general": "The crystal is relaxed with density functional theory in VASP, a plane-wave PAW code, using PBE, a GGA functional, with spin. DFT starts from a learned potential's guess (PET-MAD or PET-OMat) where that lies near the starting structure, and from the starting structure too where the guess goes far. A few collinear magnetic orders are tried wherever a moment survives, and the relaxation keeps the starting symmetry unless such an order lowers it. All this is at 0 K, for perfectly ordered crystals, without zero-point energy, spin–orbit coupling, a Hubbard U or long-range dispersion forces. VASP gives the energies, forces and stresses, and our own optimiser moves the atoms and the cell, with the stress corrected for the finite cutoff.", "caveats": ["Spin–orbit coupling, which is left out, may narrow or close this gap. In our tests on 202 insulators with thallium, pooled over methods from PBE and r²SCAN to hybrids and G₀W₀, it took 0.15 eV off the gap in the median, and up to 1.0."]}, "values": {"volume_Å3_per_atom": 29.18, "density_g_per_cm3": 5.72, "formation_energy_eV_per_atom": -0.469, "band_gap_eV": 1.0, "least_direct_gap_eV": 1.02, "magnetic_order": "none"}, "structure": {"cell": {"a": 9.931, "b": 13.934, "c": 17.366, "beta": 119.03}, "sites": [["Tl", "4e", 0.0984, 0.0997, 0.2378], ["Tl", "4e", 0.2119, 0.5869, 1.0111], ["Tl", "4e", 0.3323, 0.1228, 0.8658], ["Cu", "4e", 0.1062, 0.1977, 0.4286], ["Nb", "4e", 0.2151, 0.7304, 0.2199], ["Nb", "4e", 0.408, 0.2248, 0.5845], ["Se", "4e", 0.0077, 0.6379, 0.6327], ["Se", "4e", 0.0091, 0.1087, 0.0143], ["Se", "4e", 0.0764, 0.7042, 0.8023], ["Se", "4e", 0.0813, 0.5767, 0.155], ["Se", "4e", 0.1365, 0.2383, 0.575], ["Se", "4e", 0.3288, 0.7196, 0.6208], ["Se", "4e", 0.3492, 0.6685, 0.39], ["Se", "4e", 0.3697, 0.6055, 0.8242], ["Se", "4e", 0.3526, 0.1673, 0.4378], ["Se", "4e", 0.4028, 0.0904, 0.0682], ["Se", "4e", 0.3863, 0.0753, 0.669], ["Se", "4e", 0.4873, 0.6806, 0.2466]], "relaxed_in": "PBE", "starting_structure": "a measured one from the Crystallography Open Database", "before_relaxation": {"space_group": "P2_1/c", "cell": {"a": 9.575, "b": 13.172, "c": 16.83, "beta": 117.73}, "sites": [["Tl", "4e", 0.1076, 0.0904, 0.2336], ["Tl", "4e", 0.2391, 0.5797, 0.9969], ["Tl", "4e", 0.3253, 0.1179, 0.85], ["Cu", "4e", 0.1068, 0.1846, 0.4272], ["Nb", "4e", 0.2169, 0.7251, 0.2229], ["Nb", "4e", 0.4102, 0.222, 0.5837], ["Se", "4e", 0.0029, 0.6411, 0.6298], ["Se", "4e", 0.0041, 0.1147, 0.0177], ["Se", "4e", 0.0619, 0.7072, 0.8011], ["Se", "4e", 0.0881, 0.562, 0.1612], ["Se", "4e", 0.1307, 0.2258, 0.575], ["Se", "4e", 0.3333, 0.7203, 0.6204], ["Se", "4e", 0.3531, 0.6585, 0.3968], ["Se", "4e", 0.3597, 0.6012, 0.8231], ["Se", "4e", 0.3629, 0.1553, 0.4382], ["Se", "4e", 0.3916, 0.0844, 0.0617], ["Se", "4e", 0.3942, 0.0644, 0.6711], ["Se", "4e", 0.4973, 0.6792, 0.247]]}}, "measured": ["Measured at 175 K: a = 9.575 Å, b = 13.172 Å, c = 16.830 Å and β = 117.73° (McGuire et al., Chemistry of Materials, 2005; COD 4000525). The relaxed volume is 11.8% larger. In the measured cell, the relaxed fractional coordinates put the farthest atom 0.44 Å from its measured place."], "notes_on_the_results": {"notes": ["Relaxed Tl₃CuNb₂Se₁₂: space group P2_1/c, 72 atoms in the primitive cell, 29.18 Å³ per atom, 5.72 g/cm³", "Neighbours: Tl1 has 7 Se at 3.13 to 3.78 Å and 1 Cu at 3.55 Å [1 more Se at 4.00 Å]. Tl2 has 6 Se at 3.18 to 3.72 Å [1 more Se at 3.88 Å]. Tl3 has 8 Se at 3.15 to 3.92 Å [1 more Se at 4.08 Å]. Cu has 4 Se (2 at 2.41, 1 at 2.48 and 1 at 2.55 Å) and 2 Nb at 2.93 and 3.01 Å [CuSe₄ tetrahedron, angles 92 to 117°]. Nb1 and Nb2 have 7 Se at 2.46 to 2.91 Å and 1 Cu at 2.93 to 3.01 Å [distorted NbSe₇ pentagonal bipyramid]. Se1 has 2 Se at 2.51 and 2.84 Å, 1 Cu at 2.55 Å, 1 Nb at 2.62 Å and 2 Tl at 3.40 and 3.68 Å. Se2 has 3 Se (1 at 2.44, 1 at 2.51 and 1 at 3.06 Å, the nearest two 94° apart) and 1 Tl at 3.54 Å. Se3 has 1 Nb at 2.59 Å, 3 Se (1 at 2.84, 1 at 2.97 and 1 at 3.07 Å) and 2 Tl at 3.13 and 3.59 Å. Se4 has 1 Cu at 2.41 Å, 1 Nb at 2.48 Å (Cu–Se–Nb 76°) and 3 Tl (1 at 3.16, 1 at 3.33 and 1 at 3.72 Å). Se5 has 1 Se at 2.44 Å, 1 Cu at 2.48 Å, 1 Nb at 2.63 Å and 2 Tl at 3.69 and 3.78 Å. Se6 has 1 Se at 2.42 Å, 1 Nb at 2.57 Å (Se–Se–Nb 63°) and 2 Tl at 3.18 and 3.53 Å. Se7 has 2 Se at 2.46 and 2.97 Å and 2 Nb at 2.68 and 2.73 Å. Se8 has 2 Se at 2.41 and 3.07 Å, 2 Nb at 2.60 and 2.86 Å and 1 Tl at 3.71 Å. Se9 has 1 Cu at 2.41 Å, 1 Nb at 2.46 Å (Cu–Se–Nb 74°) and 2 Tl at 3.15 and 3.29 Å. Se10 and Se11 have 1 Se at 2.41 to 2.46 Å, 1 Nb at 2.59 to 2.62 Å (Se–Se–Nb 62 to 64°) and 2 Tl (1 at 3.26 to 3.32 and 1 at 3.76 to 3.77 Å). Se12 has 1 Se at 2.42 Å and 2 Nb at 2.61 and 2.91 Å. The shortest Nb–Nb distance is 3.69 Å and Tl–Nb 3.97 Å.", "DFT ends in this structure both from the starting structure and from a learned potential's guess.", "Formation energy: −0.469 eV per atom, from hcp Tl (space group P6_3/mmc), fcc Cu (space group Fm-3m), bcc Nb (space group Im-3m) and trigonal Se (space group P3_121).", "Magnetism: no moments survive from a start with parallel spins.", "Band gap (PBE): 1.00 eV, indirect, from the zone-boundary point k = (0.5, 0, 0) to Γ. The least direct gap is 1.02 eV, at Γ. Spin–orbit coupling, which is left out, may narrow or close this gap. In our tests on 202 insulators with thallium, pooled over methods from PBE and r²SCAN to hybrids and G₀W₀, it took 0.15 eV off the gap in the median, and up to 1.0. Here k is in the reciprocal axes of the conventional cell."]}, "run_times": {"this_calculation": ["The learned potential PET-MAD, first guess at the structure, which DFT may not use (72 atoms): 20 s on 4 vCPUs (Intel Xeon).", "VASP, PBE single point, 2 runs (72 atoms, 4 k-points, spin-polarised, light settings): 36 to 37 min each on 32 vCPUs.", "The learned potential PET-OMat, finite-difference Hessian to precondition DFT's relaxation, 4 runs (72 atoms): 19 to 28 s each on 4 vCPUs, summing to 98 s.", "VASP, PBE relaxation, 4 runs (72 atoms): from 86 min (6 k-points, 4 steps) to 1.9 h (4 k-points, 11 steps) on 32 vCPUs, summing to 7.2 h.", "VASP, PBE single point with band energies (72 atoms, 6 k-points, bands at 47 k-points): 3.0 h on 32 vCPUs (Intel Xeon).", "Together these used 364 vCPU-hours."]}}